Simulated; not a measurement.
{"formula": "SrNiO3", "space_group": "P6_3mc", "property": "band gap", "method": {"name": "HSE06, without phonons or spin–orbit coupling, but for the values that name the coupling", "program": "dft", "known_error": "In our tests on eight compounds of Cr, Fe, Co or Ni without moments, HSE06's gap was always wider than the measured one, by 0.5 to 2.3 eV, about as much as it lay above plain r²SCAN's."}, "notes": ["If this gap lies between the filled and the empty d levels of Ni, HSE06 may overstate it, since in pyrite it sets such levels over 1 eV farther apart than GW does (Zhang and Jiang, 2021, Front. Chem. 9, 747972).", "HSE06's band edges were sought on its k-mesh, at points where the ground state's bands lie at or near their edges, and where its own levels pointed to a narrower gap. So a place that symmetry doesn't fix is usually taken from those bands, and is only rough.", "Coordinates of k are in the reciprocal axes of the conventional cell."], "caution": "The crystal's structure or ground state is in some doubt; see the notes after the results.", "structure": {"cell": {"a": 5.387, "c": 4.766}, "sites": [["Sr", "2b", "1/3", "2/3", 0], ["Ni", "2a", 0, 0, 0.1884], ["O", "6c", 0.1532, 0.8468, 0.4367]], "relaxed_in": "r²SCAN+U (U = 2.4 eV on Ni)", "starting_structure": "a calculated one from the Alexandria database"}, "values": {"band_gap_eV": 3.06, "gap_type": "indirect", "valence_top_at": "Γ", "conduction_bottom_at": "near k = (0.5, 0, 0.39)", "least_direct_gap_eV": 3.24, "least_direct_gap_at": "Γ", "band_gap_with_spin_orbit_eV": 3.06}, "ground_state": {"method": "r²SCAN+U", "program": "dft", "energy_above_hull_meV_per_atom": 16, "band_gap_eV": 1.78, "magnetic_order": "none"}, "notes_on_the_results": {"notes": ["Spin–orbit coupling doesn't change the gap in r²SCAN on this structure, and so is taken not to change HSE06's.", "The remaining notes are on the crystal's structure and ground state.", "The crystal lies 16 meV per atom above another structure of this formula, one from our own calculations in space group Pnma."]}, "run_times": {"this_property": ["HSE06 single point with band energies (10 atoms, 5×5×5 k-mesh, bands at 2 k-points): 47 s on 16 vCPUs (AMD EPYC).", "r²SCAN single point, 2 runs (10 atoms): 5 s (5×5×5 k-mesh) and 11 s (392 k-points) on 4 vCPUs (AMD EPYC).", "r²SCAN single point with band energies, 2 runs (10 atoms, 5×5×5 k-mesh): 7 s (bands at 24 k-points) and 15 s (bands at 70 k-points) on 4 vCPUs (AMD EPYC).", "r²SCAN+SOC single point with band energies (10 atoms, 5×5×5 k-mesh, with a search for the band edges over many further k-points): 43 s on 16 vCPUs (AMD EPYC).", "Together these used 27 vCPU-minutes.", "Of these, the runs added for a hybrid functional (methods run: HSE06) used 13 vCPU-minutes.", "Of these, the runs added for a study of the band edges with spin–orbit coupling (methods run: r²SCAN, r²SCAN+SOC) used 14 vCPU-minutes.", "A calculation may also rest on runs that weren't added for it."]}}